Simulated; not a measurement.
{"formula": "Rb3ScPu2Te6", "space_group": "C2/m", "property": "magnetic ground state among collinear orders", "method": {"name": "r²SCAN+rVV10", "program": "dft", "known_error": "On compounds of Ce, Yb and the actinides in our tests, it told rightly whether a magnet has a net moment or is an antiferromagnet in 29 of 41, and gave moments to 30 of 43 that have no magnetic order."}, "notes": ["The moments are spins alone, and a site's is that within a sphere whose radius is about 0.4 of its atom's shortest bond.", "A label such as Te2 counts that element's sites, in the structure's order.", "The values with spin–orbit coupling rest on a further run, with no atom moved and the spins started along c. All the others leave it out. A small change in an actinide's spin doesn't show that the coupling matters little.", "A partly filled 5f shell has several states in r²SCAN, and a calculation can end in one that is up to 0.1 eV per atom above the lowest, with another gap and another ranking of the magnetic orders.", "The moments on plutonium are the spins alone, without the orbital moment, which opposes the spin and is usually as large or larger. The real moments on plutonium, and their order, may be quite different, or they may vanish. With five 5f electrons plutonium's real moment is about 1 μB at most, and with six it is zero, so a larger spin here doesn't mean a larger real moment.", "With moments on an open 5f shell, the gap in r²SCAN+rVV10 was typically one to two thirds of HSE06's in our tests, both without spin–orbit coupling, which may narrow them."], "caution": "Some of these results are doubtful; see the notes after them.", "values": {"magnetic_order": "antiferromagnetic", "kind_of_order_is_decided_in_this_method": false, "net_moment_μB_per_formula_unit": 0.0, "site_moments_μB": {"Pu": [4.97, -4.97], "Te2": [0.05, -0.05]}, "with_spin_orbit": {"sizes_of_spin_moments_μB": {"Pu": 4.79}}, "without_it_on_the_same_k_points": {"sizes_of_spin_moments_μB": {"Pu": 4.97}}, "list_of_orders": [{"order": "the ground state's order (spins opposed in 1/3 of the Pu–Pu pairs at 4.52 Å and all at 8.76 Å)", "energy_meV_per_magnetic_atom": -0.9}, {"order": "spins opposed in 1/3 of the Pu–Pu pairs at 4.52 Å and none at 8.76 Å", "energy_meV_per_magnetic_atom": -0.7}, {"order": "spins opposed in none of the Pu–Pu pairs at 4.52 Å and all at 8.76 Å", "energy_meV_per_magnetic_atom": -0.2}, {"order": "parallel spins", "energy_meV_per_magnetic_atom": 0}, {"order": "spins opposed in all of the Pu–Pu pairs at 4.52 Å and none at 8.76 Å", "energy_meV_per_magnetic_atom": 4.0}]}, "structure": {"cell": {"a": 7.776, "b": 13.634, "c": 8.772, "beta": 107.53}, "sites": [["Rb", "2a", 0, 0, 0], ["Rb", "4g", 0, 0.3279, 0], ["Sc", "2d", 0, 0.5, 0.5], ["Pu", "4h", 0, 0.1658, 0.5], ["Te", "4i", 0.2497, 0, 0.7012], ["Te", "8j", 0.2244, 0.3415, 0.6982]], "relaxed_in": "r²SCAN+rVV10", "starting_structure": "a calculated one from the Alexandria database"}, "ground_state": {"method": "r²SCAN+rVV10", "program": "dft", "energy_above_hull_meV_per_atom": 6}, "notes_on_the_results": {"notes": ["By their coarse meshes of k-points, the list's energies can be several meV off.", "The magnetic order is undecided, since the lowest states are too close to rank with confidence. One of them has a net moment of 10.0 μB per formula unit, and the values are for another. Spins are opposed in 1/3 of the Pu–Pu pairs at 4.52 Å.", "This is the lowest state found from ten collinear starts. The list's distances and energies, per Pu, are from rougher runs with fewer k-points, on the structure relaxed from parallel spins. With the full k-points, and relaxed only where that promised a gain, this state lies 0.7 meV per Pu below parallel spins. Relaxing this order promised next to no gain, so its structure is the one to which the parallel start relaxed. The gap depends on the order: in r²SCAN+rVV10 and on the same k-points, another state, with a net moment of 10.0 μB per formula unit, has a gap that is 0.31 eV narrower. The list leaves out further states, from +3.7 up.", "The ground state's band edges weren't searched for again with spin–orbit coupling, so its gap with that may be too wide."]}}